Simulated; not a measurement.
{"formula": "Rb2CaNiF6", "space_group": "Fm-3m", "property": "band gap", "method": {"name": "HSE06, without phonons or spin–orbit coupling", "program": "dft", "known_error": "In our tests on 44 magnetic insulators of 3d metals, HSE06 missed the measured gap, mostly an edge of absorption, by 0.7 eV on average, and was usually too wide."}, "notes": ["Whether the gap is direct is judged in the zone of the magnetic cell, which is twice as large as the crystal's primitive cell and folds its bands.", "Excitations within a partly filled d shell can absorb light far below this gap.", "The remaining notes are on the crystal's structure and ground state.", "r²SCAN+U can choose the wrong magnetic order, or give one to a crystal that really has none."], "caution": "The crystal's structure or ground state is in some doubt; see the notes after the results.", "values": {"band_gap_eV": 6.67, "gap_type": "direct", "least_direct_gap_eV": 6.67, "sizes_of_the_largest_moments_within_atomic_spheres_μB": {"Ni": 1.77}}, "structure": {"cell": {"a": 8.501}, "sites": [["Rb", "8c", 0.25, 0.25, 0.25], ["Ca", "4a", 0, 0, 0], ["Ni", "4b", 0.5, 0.5, 0.5], ["F", "24e", 0.2624, 0, 0]], "relaxed_in": "r²SCAN+U (U = 2.4 eV on Ni)", "starting_structure": "a calculated one from the Alexandria database"}, "ground_state": {"method": "r²SCAN+U", "program": "dft", "energy_above_hull_meV_per_atom": 0, "band_gap_eV": 5.57, "magnetic_order": "antiferromagnetic", "kind_of_order_is_decided_in_this_method": false}, "notes_on_the_results": {"notes": ["The remaining notes are on the crystal's structure and ground state.", "The magnetic order is undecided, since the lowest states are too close to rank with confidence.", "The gap depends on the order: in r²SCAN+U and on the same k-points, another state, with a net moment of 2.0 μB per formula unit, has a gap that is 0.10 eV narrower."]}, "run_times": {"this_property": ["HSE06 single point with band energies (20 atoms, 25 k-points, bands at 3 k-points, spin-polarised): 27 s on 16 vCPUs (AMD EPYC)."]}}